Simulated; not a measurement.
{"material": "amorphous Si₅₅Al₃₀Zn₁₅ oxide", "family": "silicate glasses and oxynitrides", "design": {"base": "Si", "second": "Al", "second_percent": 30, "third": "Zn", "third_percent": 15, "fourth": null, "fourth_percent": 0, "nitrogen": 0}, "nominal_atomic_percent": {"Al": 11.11, "O": 62.96, "Si": 20.37, "Zn": 5.56}, "method": "One cell of this glass, which learned potentials quenched from the melt and DFT then relaxed. One cell's values scatter about the glass's. Springs kept the hot anions from pairing. So fast a quench leaves more disorder than a real glass has, and the composition may really crystallise or unmix. VASP then calculated the cells in r²SCAN+rVV10 at one k-point, without spin. A cell counts as relaxed if no force is over 0.15 eV/Å. A learned potential proposes how the ions follow a strain or a field, and directions in which it slides are pinned. That can leave one cell's modulus a fifth too high. The moduli are Voigt's averages, an upper bound. Neighbours are counted within 1.32 times the cation's usual distance to its three nearest anions, and their means are over the cations. The mean bond length averages each kind of bond's median. The formation energy is from the elements' crystals and molecules, whose runs had their own cutoff and k-meshes, with no correction. The electrons' responses are plain r²SCAN's. The spectrum is of independent electrons on a finer mesh, with the empty bands raised by HSE06's shift. Tauc's line is fitted where α is 30,000 to 200,000 per cm, and no gap is given where it ends well below the cells' lowest transitions. The index is at 633 nm, from ε∞ in a finite field, with that spectrum's dispersion.", "check_against_measurements": {"summary": "Against measurements on dense films and bulk glasses of oxides and oxynitrides, this method's mean error, and its root-mean-square error in a change, were: density 1% low and 5% (45 cases); Young's modulus 18% low and 21% (29 cases); index 1% high and 3% (34 cases); dielectric constant κ 3% low and 37% (76 cases); Tauc gap 13% low and 23% (31 cases, and 1 with no value). Over amorphous materials of all sorts, they were 1% high and 2% for 50 bond lengths, and 1% high and 13% for 53 coordination numbers. No formation energy or thermal conductivity was compared.", "properties": {"density": {"bar": "met", "least_change_taken_as_resolved": "12%"}, "Young's modulus": {"bar": "missed, with an error in a change of 21% (23% among films), against a bar of 11% and 64% for predicting no change", "least_change_taken_as_resolved": "26%"}, "refractive index": {"bar": "missed, with an error in a change of 4.1% among films, against a bar of 3.5% and 19% for predicting no change", "least_change_taken_as_resolved": "7%"}, "dielectric constant κ": {"bar": "missed, with an error in a change of 37% (45% among films), against a bar of 15% and 90% for predicting no change", "least_change_taken_as_resolved": "45%"}, "Tauc gap": {"bar": "missed, with an error in a change of 23%, against a bar of 9% and 39% for predicting no change", "least_change_taken_as_resolved": "26%"}, "mean bond length": {"bar": "missed, with an error in a change of 2.7% among films, against a bar of 2% and 22% for predicting no change", "least_change_taken_as_resolved": "4%"}, "mean coordination number": {"bar": "missed, with an error in a change of 13% (15% among films), against a bar of 10% and 69% for predicting no change", "least_change_taken_as_resolved": "17%"}}}, "atoms_in_the_cell": {"Al": 12, "O": 64, "Si": 20, "Zn": 6}, "density_g_per_cm3": 3.074, "youngs_modulus_gpa": 99.67, "mean_coordination": 4.158, "mean_bond_length_angstrom": 1.74, "formation_energy_ev_per_atom": -2.861, "bulk_modulus_gpa": 61.256, "shear_modulus_gpa": 40.555, "failures": [], "structure_from_the_learned_potential": {"cubic_cell_side_angstrom": 10.808, "positions_angstrom": {"Al": [[1.315, 2.353, 10.295], [5.188, 10.662, 4.69], [9.908, 9.481, 2.234], [10.748, 6.762, 0.698], [7.384, 9.763, 3.252], [5.12, 8.882, 10.404], [5.675, 3.162, 4.39], [4.513, 2.474, 6.653], [3.219, 6.242, 0.191], [0.787, 7.049, 3.57], [6.347, 4.863, 6.876], [8.366, 8.409, 0.145]], "O": [[0.304, 8.715, 3.309], [6.831, 0.767, 8.229], [5.229, 10.407, 6.511], [5.31, 1.641, 5.18], [9.728, 4.635, 7.901], [0.341, 5.983, 2.235], [7.281, 5.799, 5.608], [4.735, 8.492, 8.688], [4.04, 7.851, 0.559], [4.382, 3.03, 8.281], [7.315, 3.568, 4.204], [8.01, 5.921, 3.103], [3.962, 1.016, 1.946], [8.368, 6.645, 0.637], [0.067, 0.088, 5.531], [1.309, 4.065, 4.067], [7.76, 2.609, 9.847], [7.704, 4.135, 1.118], [6.299, 9.12, 4.429], [7.931, 0.091, 6.064], [5.856, 5.866, 1.62], [6.973, 8.783, 7.425], [10.233, 2.372, 3.551], [9.205, 2.001, 7.803], [0.463, 9.205, 8.758], [0.306, 6.706, 5.223], [1.942, 8.387, 6.383], [1.061, 0.664, 10.06], [2.518, 7.44, 3.772], [4.807, 3.661, 2.978], [8.062, 9.255, 1.745], [8.966, 9.864, 4.056], [10.207, 0.343, 1.822], [2.434, 9.662, 1.838], [3.615, 5.325, 9.628], [1.596, 1.04, 3.072], [4.496, 7.798, 5.796], [2.865, 2.316, 6.086], [6.174, 6.263, 7.927], [2.916, 2.957, 10.499], [5.037, 4.071, 5.867], [2.374, 10.739, 7.759], [2.714, 9.514, 10.034], [0.679, 2.701, 1.205], [9.557, 9.105, 6.783], [2.74, 5.928, 5.871], [5.46, 3.785, 10.524], [3.254, 5.302, 1.686], [9.518, 7.183, 8.488], [7.0, 3.353, 7.423], [6.655, 8.019, 10.048], [8.756, 9.395, 9.494], [1.738, 7.307, 0.417], [6.425, 1.842, 1.127], [1.03, 6.21, 7.798], [0.161, 2.947, 6.168], [3.465, 10.394, 4.171], [5.47, 10.269, 0.497], [4.674, 6.053, 3.903], [10.793, 5.63, 10.184], [0.72, 2.955, 8.752], [6.132, 0.221, 3.032], [9.574, 4.622, 4.787], [10.158, 8.404, 0.787]], "Si": [[6.817, 3.113, 0.235], [7.498, 5.677, 1.566], [4.053, 3.741, 9.683], [5.493, 0.642, 1.568], [9.374, 10.229, 5.617], [2.879, 0.137, 2.751], [6.204, 7.754, 8.467], [0.216, 1.578, 2.354], [4.672, 5.181, 2.516], [10.348, 3.147, 7.714], [9.745, 8.804, 8.39], [2.583, 8.692, 0.598], [6.757, 10.413, 7.095], [8.055, 4.957, 4.403], [1.396, 6.852, 6.376], [10.692, 3.493, 4.62], [7.666, 2.189, 8.303], [10.469, 5.887, 8.64], [1.585, 10.313, 9.12], [3.625, 6.903, 4.796]], "Zn": [[3.655, 9.187, 7.133], [1.467, 1.121, 6.471], [1.304, 9.421, 4.837], [6.412, 7.549, 5.451], [1.452, 4.338, 2.097], [2.625, 4.05, 5.494]]}}, "structure_relaxed_by_dft": {"cubic_cell_side_angstrom": 10.753, "positions_angstrom": {"Al": [[1.313, 2.347, 10.254], [5.154, 10.598, 4.678], [9.845, 9.443, 2.219], [10.596, 6.715, 0.702], [7.327, 9.717, 3.223], [5.075, 8.83, 10.361], [5.665, 3.136, 4.353], [4.51, 2.423, 6.617], [3.165, 6.207, 0.167], [0.767, 7.015, 3.552], [6.313, 4.811, 6.845], [8.328, 8.404, 0.123]], "O": [[0.292, 8.678, 3.288], [6.81, 0.73, 8.228], [5.186, 10.361, 6.506], [5.315, 1.617, 5.146], [9.654, 4.6, 7.856], [0.295, 5.95, 2.234], [7.25, 5.769, 5.603], [4.707, 8.418, 8.654], [4.002, 7.799, 0.573], [4.378, 2.975, 8.246], [7.302, 3.556, 4.179], [7.984, 5.927, 3.1], [3.916, 1.043, 1.933], [8.404, 6.623, 0.636], [0.065, 0.098, 5.5], [1.336, 4.051, 4.038], [7.756, 2.613, 9.795], [7.7, 4.126, 1.124], [6.267, 9.083, 4.425], [7.882, 0.084, 6.038], [5.852, 5.866, 1.592], [6.928, 8.7, 7.379], [10.158, 2.389, 3.533], [9.185, 1.953, 7.758], [0.457, 9.161, 8.695], [0.296, 6.683, 5.206], [1.936, 8.357, 6.357], [1.047, 0.662, 10.026], [2.503, 7.394, 3.744], [4.813, 3.634, 2.934], [7.997, 9.201, 1.723], [8.912, 9.825, 4.012], [10.11, 0.361, 1.802], [2.4, 9.622, 1.835], [3.579, 5.292, 9.549], [1.557, 1.044, 3.069], [4.49, 7.754, 5.777], [2.874, 2.277, 6.03], [6.15, 6.178, 7.929], [2.919, 2.933, 10.472], [5.007, 4.037, 5.827], [2.378, 10.702, 7.728], [2.694, 9.452, 9.985], [0.662, 2.704, 1.194], [9.502, 9.028, 6.718], [2.733, 5.903, 5.852], [5.456, 3.798, 10.465], [3.241, 5.271, 1.66], [9.446, 7.144, 8.469], [6.968, 3.289, 7.356], [6.627, 7.967, 10.023], [8.685, 9.384, 9.409], [1.69, 7.254, 0.418], [6.405, 1.844, 1.123], [1.018, 6.18, 7.775], [0.184, 2.939, 6.136], [3.426, 10.339, 4.161], [5.41, 10.247, 0.459], [4.661, 6.015, 3.872], [10.725, 5.565, 10.146], [0.738, 2.952, 8.709], [6.066, 0.209, 3.003], [9.549, 4.628, 4.785], [10.114, 8.404, 0.751]], "Si": [[6.808, 3.112, 0.234], [7.493, 5.668, 1.561], [4.042, 3.717, 9.632], [5.445, 0.66, 1.545], [9.325, 10.176, 5.573], [2.845, 0.152, 2.741], [6.174, 7.676, 8.445], [0.184, 1.587, 2.339], [4.666, 5.158, 2.478], [10.306, 3.124, 7.673], [9.686, 8.762, 8.329], [2.537, 8.635, 0.607], [6.72, 10.34, 7.078], [8.033, 4.949, 4.392], [1.39, 6.823, 6.355], [10.659, 3.496, 4.597], [7.647, 2.151, 8.263], [10.402, 5.842, 8.606], [1.576, 10.265, 9.075], [3.618, 6.868, 4.77]], "Zn": [[3.63, 9.132, 7.11], [1.462, 1.115, 6.43], [1.325, 9.395, 4.793], [6.415, 7.521, 5.452], [1.447, 4.332, 2.075], [2.664, 4.027, 5.464]]}}, "run_times": ["melt and quench on the learned potential PET-MAD-S 1.6 (with VASP's single points, to correct its pressure), 6 runs (95 to 103 atoms): 5,088 to 7,141 s each on 4 vCPUs (AMD EPYC).", "r²SCAN+rVV10 relaxation in VASP, 6 runs (95 to 103 atoms): 635 to 1,843 s each on 16 vCPUs (AMD EPYC, Intel Xeon).", "r²SCAN response to a field in VASP, 4 runs (95 to 103 atoms): 1,319 to 2,230 s each on 16 vCPUs (AMD EPYC).", "r²SCAN+rVV10 force constants in VASP, 4 runs (95 to 103 atoms): 1,155 to 1,371 s each on 16 vCPUs (AMD EPYC).", "r²SCAN+rVV10 elastic constants in VASP, 6 runs (95 to 103 atoms): 1,579 to 2,311 s each on 16 vCPUs (AMD EPYC, Intel Xeon).", "HSE06 levels in VASP, 4 runs (95 to 103 atoms): 114 to 189 s each on 16 vCPUs (AMD EPYC, Intel Xeon).", "r²SCAN optical spectrum in VASP, 4 runs (95 to 103 atoms): 604 to 808 s each on 16 vCPUs (AMD EPYC).", "r²SCAN response to a field in VASP (again, by damped steps, as the Born charges had missed their sum rule) (102 atoms): 2,677 s on 16 vCPUs (AMD EPYC)."]}